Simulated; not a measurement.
{"formula": "KAlPo2", "space_group": "I4/mcm", "property": "Bader charges", "method": {"name": "r²SCAN+rVV10, with Bader's analysis of the density", "program": "our DFT code", "known_error": "In our tests on over 100 crystals, our DFT code's and VASP's mean charges of an element differed by 0.01 e in the median, and by about 0.3 e at most, in perchlorates, where our DFT code's match a calculation with all the electrons."}, "notes": ["A Bader charge is not an oxidation state: in a salt it's usually smaller, and in an alloy it also counts how the atoms share the space.", "Our own script averages the atoms' charges, and gives any maximum of the density on a bond between two like atoms of a non-metal or metalloid to those atoms.", "The values leave out spin–orbit coupling.", "The remaining notes are on the crystal's structure and ground state.", "Nearly all the compounds of Po from which the hull is built are copies of like elements' compounds, so a missing competing phase is likelier than usual.", "Without spin–orbit coupling, the gap in r²SCAN+rVV10 of a compound of Pb, Bi or Po can be far wider than the real one, as it is in PbTe and Bi₂Te₃.", "With spin–orbit coupling a gap in r²SCAN+rVV10 is usually too narrow, so it needn't be nearer the real one than the gap without."], "values": {"mean_charges_e": {"K": 0.78, "Al": 1.77, "Po": -1.27}, "mean_basin_volumes_Å3": {"K": 21.9, "Al": 10.6, "Po": 51.9}}, "structure": {"cell": {"a": 8.757, "c": 7.111}, "sites": [["K", "4a", 0, 0, 0.25], ["Al", "4b", 0, 0.5, 0.25], ["Po", "8h", 0.1693, 0.6693, 0]], "relaxed_in": "r²SCAN+rVV10", "starting_structure": "a guess, made by putting other elements into another crystal's structure, with its cell estimated from like compounds, by learned potentials and a fit to DFT's volumes"}, "ground_state": {"method": "r²SCAN+rVV10", "program": "our DFT code", "energy_above_hull_meV_per_atom": 0, "magnetic_order": "none"}, "run_times": {"this_property": ["Our DFT code, r²SCAN+rVV10 single point with Bader charges (8 atoms, 192 k-points): 45 s on 4 vCPUs (Intel Xeon)."]}}